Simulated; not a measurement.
{"formula": "Li2AgMnCl6", "space_group": "P1", "property": "electric field gradients and quadrupole couplings", "method": {"name": "r²SCAN+U (U = 1.7 eV on Mn)", "program": "dft", "known_error": "In our tests on 74 crystals, none a known magnet or with a U, 83 quadrupole couplings lay typically 10% from the measured ones, but small ones can be far off, and in four salts with nearly degenerate d orbitals Fe's Mössbauer splittings were mostly 1.6 to 3 times too large."}, "notes": ["The gradients are for atoms at rest. Vzz is the tensor's principal value of largest size. A coupling is the size of eQVzz/h, for the isotope's tabulated quadrupole moment Q (Stone, IAEA, INDC(NDS)-0833, 2021). A site's number counts its element's sites in the structure's order.", "The gradients are those of the magnetic state, whose order, uneven filling of the orbitals or slight distortion can give a site a gradient or an asymmetry that the structure's symmetry forbids. Where it makes a site's atoms differ, the largest is given. An NQR line leaves out the hyperfine field of that order, which would split it.", "The remaining notes are on the crystal's structure and ground state.", "r²SCAN+U can choose the wrong magnetic order, or give one to a crystal that really has none."], "caution": "Some of these results are doubtful; see the notes after them.", "structure": {"cell": {"a": 6.356, "b": 6.502, "c": 6.849, "alpha": 64.18, "beta": 63.04, "gamma": 58.81}, "sites": [["Li", "1a", 0, 0, 0], ["Li", "1a", 0.4852, 0.4837, 0.5214], ["Ag", "1a", 0.1909, 0.1944, 0.4311], ["Mn", "1a", 0.6885, 0.6882, 0.9427], ["Cl", "1a", 0.0768, 0.7642, 0.7296], ["Cl", "1a", 0.298, 0.6197, 0.1956], ["Cl", "1a", 0.4249, 0.0804, 0.7082], ["Cl", "1a", 0.6004, 0.9194, 0.201], ["Cl", "1a", 0.7812, 0.4212, 0.713], ["Cl", "1a", 0.9076, 0.2923, 0.2087]], "relaxed_in": "r²SCAN+U (U = 1.7 eV on Mn)", "starting_structure": "a calculated one from the Alexandria database"}, "values": {"sites": {"Li1": {"Vzz_1e21_V_per_m2": 0.02}, "Li2": {"Vzz_1e21_V_per_m2": 0.04, "asymmetry": 0.53, "isotope": "7Li", "quadrupole_coupling_size_MHz": 0.04, "highest_NQR_line_MHz": 0.021}, "Ag": {"Vzz_1e21_V_per_m2": -4.79, "asymmetry": 0.09}, "Mn": {"Vzz_1e21_V_per_m2": -1.72, "asymmetry": 0.25, "isotope": "55Mn", "quadrupole_coupling_size_MHz": 13.7, "highest_NQR_line_MHz": 4.06}, "Cl1": {"Vzz_1e21_V_per_m2": 10.2, "asymmetry": 0.49, "Vzz_axis": "towards a neighbouring Mn", "isotope": "35Cl", "quadrupole_coupling_size_MHz": 20.1, "highest_NQR_line_MHz": 10.4}, "Cl2": {"Vzz_1e21_V_per_m2": 9.88, "asymmetry": 0.53, "Vzz_axis": "towards a neighbouring Mn", "isotope": "35Cl", "quadrupole_coupling_size_MHz": 19.5, "highest_NQR_line_MHz": 10.2}, "Cl3": {"Vzz_1e21_V_per_m2": 13.3, "asymmetry": 0.43, "Vzz_axis": "at 25° to its shortest bond (to Mn)", "isotope": "35Cl", "quadrupole_coupling_size_MHz": 26.3, "highest_NQR_line_MHz": 13.6}, "Cl4": {"Vzz_1e21_V_per_m2": 13.7, "asymmetry": 0.37, "Vzz_axis": "at 71° to its shortest bond (to Li)", "isotope": "35Cl", "quadrupole_coupling_size_MHz": 27.1, "highest_NQR_line_MHz": 13.9}, "Cl5": {"Vzz_1e21_V_per_m2": 12.3, "asymmetry": 0.37, "Vzz_axis": "at 26° to its shortest bond (to Mn)", "isotope": "35Cl", "quadrupole_coupling_size_MHz": 24.3, "highest_NQR_line_MHz": 12.4}, "Cl6": {"Vzz_1e21_V_per_m2": 12.5, "asymmetry": 0.34, "Vzz_axis": "at 31° to its shortest bond (to Mn)", "isotope": "35Cl", "quadrupole_coupling_size_MHz": 24.7, "highest_NQR_line_MHz": 12.6}}}, "ground_state": {"method": "r²SCAN+U", "program": "dft", "energy_above_hull_meV_per_atom": 22, "magnetic_order": "ferrimagnetic"}, "notes_on_the_results": {"notes": ["By Löwdin's projections, Cl3's p orbital along the axis of Vzz holds 1.74 electrons, and the two across it 1.93 each on average; Cl4's p orbital along the axis of Vzz holds 1.73 electrons, and the two across it 1.93 each on average; Cl6's p orbital along the axis of Vzz holds 1.75 electrons, and the two across it 1.93 each on average. These counts move charge from anions to cations, so they compare only between sites with like neighbours, and to about 0.03 electron. In our tests such counts followed large changes of a gradient, but not always those of about 10%.", "At Li1, Li2, Ag and Mn, a coarser mesh of k-points may change the gradient by up to a quarter, or by 0.04 × 10²¹ V/m² where it is small.", "At Li1 the asymmetry comes out as 0.45, and 7Li's coupling and highest NQR line as 0.022 and 0.011 MHz. Only Vzz is given as a value, and it shows only that the gradient is near zero, since in a metal so small a one may be mostly the k-mesh's noise.", "The remaining notes are on the crystal's structure and ground state.", "The electrons with a U may settle in several states, and this is the lowest that a search found in this cell.", "The crystal comes out as a metal with its U, which suits insulators: a U favours moments, and an order of charges or orbitals that would open a gap can be missed."]}, "run_times": {"this_property": ["r²SCAN+U single point with electric field gradients, 2 runs (10 atoms, spin-polarised): 4.8 min (900 k-points) and 9.3 min (2,028 k-points) on 16 vCPUs (Intel Xeon).", "r²SCAN+U single point (10 atoms, 480 k-points, spin-polarised): 96 s on 16 vCPUs (Intel Xeon).", "Together these used 4.2 vCPU-hours."]}}